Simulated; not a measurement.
{"formula": "MnCuSb", "space_group": "F-43m", "property": "magnetocrystalline anisotropy and orbital moments", "method": {"name": "r²SCAN with spin–orbit coupling, in the projected form, by second variation, summed by tetrahedra", "program": "dft", "known_error": "On 20 ferromagnetic metals in our tests, given their measured structures and orders, it had the measured easy direction for 16 and the anisotropy constant within a factor of two for 10, but another order can reverse its sign. r²SCAN has no unique form for spins that can tilt. On 60 random magnets with small cells, in the DFT code but with smearing, older PAW data and coarser k-meshes, the spin–orbit part in its multicollinear form, which we trust less, differed from the projected form's by a median of 21%, and had the other sign for 6. In the projected form, second variation came within 10% of self-consistent runs for 56 of the 58 of those that had both."}, "notes": ["The anisotropy is for 0 K, and includes the dipolar energy. We haven't tested the orbital moments against measurements.", "The remaining notes are on the crystal's structure and ground state.", "r²SCAN can give a metal moments that are too large, or that the real one lacks, and can choose the wrong order.", "r²SCAN's large moments on Mn made several metals' volumes over 5% too large in our tests."], "structure": {"cell": {"a": 6.086}, "sites": [["Mn", "4a", 0, 0, 0], ["Cu", "4c", 0.25, 0.25, 0.25], ["Sb", "4b", 0.5, 0.5, 0.5]], "relaxed_in": "r²SCAN", "starting_structure": "a calculated one from the Materials Project"}, "values": {"anisotropy_constant_MJ_per_m3": 0.38, "anisotropy_energy_meV_per_magnetic_atom": 0.13, "easy_axis": "c", "direction_is_clear_of_the_k_point_error": true, "orbital_moments_μB": {"spins along c": {"Mn": 0.027, "Sb": -0.003}, "spins along a": {"Mn": 0.021, "Sb": 0.002}}}, "ground_state": {"method": "r²SCAN", "program": "dft", "energy_above_hull_meV_per_atom": 28, "magnetic_order": "antiferromagnetic"}, "notes_on_the_results": {"notes": ["In the calculated order, spins are opposed in 2/3 of the Mn–Mn pairs at 4.30 Å and in none at 6.09 Å. The real crystal's pattern can be another.", "Spin–orbit coupling is added to the collinear state by second variation. In r²SCAN the spin moments within atomic spheres are Mn ±4.20 μB.", "The easy axis is c. Spins at right angles to it, along a, cost 0.132 meV per magnetic atom more, so K = 0.376 MJ/m³, to within about 0.018 from the k-points and how they are summed. The order has less symmetry than the crystal, and this is for the domain whose spins are reversed by the shortest step along [011] and kept by that along [110].", "In meV per magnetic atom, the energy along a less that along c is made of +0.182 from spin–orbit coupling in second variation with smearing, +0.013 from removing the smearing and −0.062 from the dipolar fields between the atoms (without a sample's shape). Half the change in each element's spin–orbit energy is Mn +0.034, Cu −0.025, Sb +0.166. That splits what two elements cause together equally between them, and would add up to the first part if second order were exact.", "Orbital moments are means over a site's atoms, projected on orthogonalised (Löwdin) atomic orbitals, in second variation, and positive where parallel to the atom's spin.", "The dipolar part is summed over the spin density of the run without spin–orbit coupling. It leaves out each atom's field on itself, taking an atom to be all the points that lie nearest to it. With touching spheres as the atoms, it would be −0.063 meV per magnetic atom, in place of −0.062.", "In its projected form, r²SCAN sees the spin density only along the direction that is being tested, so a tilt of the spins away from that direction has no exchange field.", "The finest k-mesh has 3,456 points. The directions' energies are summed on it by tetrahedra, which have no smearing but converge more slowly with the k-mesh. The density, the spin and orbital moments and the elements' shares have a Gaussian smearing of 0.1 eV. The PAW data and the cutoff, of 528 eV, are the defaults of the DFT code."]}, "run_times": {"this_property": ["r²SCAN single point (6 atoms, 432 k-points, spin-polarised): 30 s on 4 vCPUs (Intel Xeon).", "NumPy and SciPy, dipolar sum over the spin density: 4 s on 4 vCPUs (Intel Xeon).", "r²SCAN single point with force-theorem magnetic anisotropy, continued from the converged state (6 atoms, 432 k-points, 3,456-point k-mesh for the non-self-consistent bands, spin-polarised): 3.4 min on 4 vCPUs (Intel Xeon).", "Together these used 16 vCPU-minutes."]}}